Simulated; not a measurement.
{"formula": "Nb2O2(SO4)3", "space_group": "Pna2_1", "property": "point defect", "of": {"defect": "C on O's site", "site": ["O", "4a", 0.2121, 0.4693, 0.0445]}, "method": {"name": "HSE06 supercell at one k-point, with the atoms held where r²SCAN left them after a search in PBEsol, and corrected for its size", "program": "VASP 6.6.1, with our DFT code for the band gap and the permittivities, and pydefect 0.10.1 for the correction"}, "notes": ["Charges from +2 to −2 were calculated, in a supercell of 76 atoms whose images lie 8.7 Å apart. There, at one mean-value k-point, away from Γ, VASP relaxed 18 defect structures with PBEsol, and then, with r²SCAN, the best at each charge that the defect held. A relaxation stops, often at its first step in the second functional, once it is predicted to gain under 4 meV more in the first or 8 meV in the second, and that gain is counted. One that runs out of steps may have up to 50 meV left. The size correction (after Kumagai and Oba) uses a static permittivity of 5.2 to 10.8 by axis. Of three sites it is on the one that is lowest at a charge of −2, by 0.06 and 0.54 eV in PBEsol. Its other charges were started only there, and on another site its levels may differ. Of the 14 sites that O has, only three were calculated.", "Only the nearest neighbours are listed, so longer bonds may be left out.", "The remaining notes are on the crystal's structure and ground state.", "In a wide-gap oxide of Ti, V, Nb, Ta, Mo or W, the gap in r²SCAN is typically 0 to 15% below the measured edge of absorption, by our tests."], "caution": "Some of these results are doubtful; see the notes after them.", "values": {"host_band_gap_eV": 4.75, "stable_charges": [2, 1, 0, -1, -2], "transition_levels": [{"charges": "+2/+1", "above_valence_band_eV": 1.83, "below_conduction_band_eV": 2.92}, {"charges": "+1/0", "above_valence_band_eV": 3.36, "below_conduction_band_eV": 1.39}, {"charges": "0/-1", "above_valence_band_eV": 4.04, "below_conduction_band_eV": 0.71}, {"charges": "-1/-2", "above_valence_band_eV": 4.64, "below_conduction_band_eV": 0.11}]}, "structure": {"cell": {"a": 9.964, "b": 11.889, "c": 8.686}, "sites": [["Nb", "4a", 0.0646, 0.1242, 0], ["Nb", "4a", 0.1193, 0.6205, 0.0459], ["S", "4a", 0.0542, 0.1392, 0.4323], ["S", "4a", 0.1675, 0.496, 0.6546], ["S", "4a", 0.2413, 0.3562, 0.1101], ["O", "4a", 0.0074, 0.0389, 0.5185], ["O", "4a", 0.0386, 0.7667, 0.9661], ["O", "4a", 0.0533, 0.4615, 0.5463], ["O", "4a", 0.0581, 0.1161, 0.2694], ["O", "4a", 0.0691, 0.1312, 0.8069], ["O", "4a", 0.1141, 0.5739, 0.7689], ["O", "4a", 0.1234, 0.6497, 0.2348], ["O", "4a", 0.1282, 0.8218, 0.5386], ["O", "4a", 0.137, 0.281, 0.0421], ["O", "4a", 0.1869, 0.1733, 0.4917], ["O", "4a", 0.2121, 0.4693, 0.0445], ["O", "4a", 0.2368, 0.3996, 0.7109], ["O", "4a", 0.2425, 0.3546, 0.2736], ["O", "4a", 0.2459, 0.0627, 0.0427]], "relaxed_in": "r²SCAN", "starting_structure": "a measured one from the Crystallography Open Database"}, "ground_state": {"method": "r²SCAN", "program": "our DFT code", "energy_above_hull_meV_per_atom": 0, "magnetic_order": "none"}, "notes_on_the_results": {"notes": ["VASP then ran HSE06 on five of the defect's structures and on the perfect cell, with the atoms held. Those are the states that were stable in r²SCAN or might become so, and the hybrid hasn't tested any other charge. The valence-band top is the perfect cell's highest level, moved by r²SCAN's step from its k-point to the true top, and the gap of 4.7 eV is HSE06's by our DFT code.", "As the Fermi level rises through the gap, the defect's charge goes from +2 to +1, then 0, then −1, then −2. (+2/+1) lies 1.83 eV above the valence-band top and 2.92 eV below the conduction-band bottom. (+1/0) lies 3.36 eV above the valence-band top and 1.39 eV below the conduction-band bottom. (0/−1) lies 4.04 eV above the valence-band top and 0.71 eV below the conduction-band bottom. (−1/−2) lies 4.64 eV above the valence-band top and 0.11 eV below the conduction-band bottom.", "Counting from the valence-band top, the study from r²SCAN's energies, in the same gap, has (+2/+1) at 1.95 eV; (+1/0) at 3.35 eV; (0/−1) at 3.75 eV; (−1/−2) at 4.53 eV.", "At a charge of −2, it has 1 S at 1.55 Å and 1 Nb at 1.88 Å, where O had 1 S at 1.49 Å and 1 Nb at 2.02 Å, and lies 0.5 Å off the site. At a charge of −1, with one unpaired electron and 51% of the atoms' spin on one C, it has 1 S at 1.61 Å and 1 Nb at 1.95 Å, where O had 1 S at 1.49 Å and 1 Nb at 2.02 Å, and lies 0.5 Å off the site. At a charge of 0, it has 1 O at 1.39 Å, 1 S at 1.67 Å and 1 Nb at 1.90 Å, where O had 1 S at 1.49 Å and 1 Nb at 2.02 Å, and lies 0.4 Å off the site, and one O atom has moved 1.4 Å towards the defect's site. At a charge of +1, with one unpaired electron and 64% of the atoms' spin on one Nb, it has 1 O at 1.29 Å and 1 Nb at 2.00 Å, where O had 1 S at 1.49 Å and 1 Nb at 2.02 Å (of which 1 S is now 1.74 Å away), and lies 0.4 Å off the site, and one O atom has moved 1.5 Å towards the defect's site. At a charge of +2, it has 1 O at 1.26 Å, where O had 1 S at 1.49 Å and 1 Nb at 2.02 Å (of which 1 Nb is now 2.36 Å away and 1 S is now 1.83 Å away), and lies 0.9 Å off the site, and 2 O atoms have moved 0.9 to 1.0 Å towards the defect's site.", "At a charge of +1, HSE06 leaves a force of 1.4 eV/Å, net of any in the perfect cell, on an atom, so that state might gain up to some tenths of an eV by relaxing.", "That near the conduction-band bottom, and at so high a charge, (−1/−2) may not lie in the gap at all, given the error of the correction for the cell's size.", "In the study in r²SCAN, the last electron at a charge of −1 and −2 is bound hardly more deeply, if at all, than one that traps itself in the perfect crystal, which gains 0.91 eV with its self-interaction avoided. So it may belong or pass to the host, and those charges may not be stable. In such a compound of Nb, HSE06's gap may be too wide as well as too narrow, and the levels' depths err with it."], "on_the_method": {"known_error": "Only two deep acceptors' levels were checked, which were 0.06 and 0.13 eV deeper than measured."}}, "run_times": {"this_property": ["Our DFT code, r²SCAN single point (76 atoms, 12 k-points): 90 s on 4 vCPUs (Intel Xeon Platinum 8124M).", "Our DFT code, HSE06 single point with band energies (76 atoms, 4 k-points, bands at 3 k-points): 6.2 min on 32 vCPUs (Intel Xeon).", "Our DFT code, r²SCAN single point with band energies (76 atoms, 24 k-points, bands at 4 k-points): 94 s on 4 vCPUs (Intel Xeon 6975P-C).", "Our DFT code, r²SCAN DFPT Γ-point phonons, permittivity and Born charges with their ground state (76 atoms, 12 k-points, further k-points of its own for the field's response): 11 min on 16 vCPUs (Intel Xeon 6975P-C).", "pydefect, finite-size charge corrections, 23 runs: 2 to 4 s each on 4 vCPUs, summing to 55 s.", "Its runs, timed or not, include those on the perfect crystal, and the semilocal search for the defect's structures."]}}